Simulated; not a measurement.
{"formula": "Sc6Te3SeS2", "space_group": "C2/m", "property": "Bader charges", "method": {"name": "r²SCAN, with Bader's analysis of the density", "program": "our DFT code", "known_error": "In our tests on over 100 crystals, our DFT code's and VASP's mean charges of an element differed by 0.01 e in the median, and by about 0.3 e at most, in perchlorates, where our DFT code's match a calculation with all the electrons."}, "notes": ["A Bader charge is not an oxidation state: in a salt it's usually smaller, and in an alloy it also counts how the atoms share the space.", "Our own script averages the atoms' charges, and gives any maximum of the density on a bond between two like atoms of a non-metal or metalloid to those atoms.", "Electrons between the atoms, as in an electride, count as an atom's unless the density has a maximum there.", "The values leave out spin–orbit coupling."], "values": {"mean_charges_e": {"Sc": 1.54, "Te": -1.33, "Se": -1.57, "S": -1.85}, "mean_basin_volumes_Å3": {"Sc": 11.8, "Te": 36.3, "Se": 29.4, "S": 26.2}}, "structure": {"cell": {"a": 6.792, "b": 11.76, "c": 6.929, "beta": 109.02}, "sites": [["Sc", "4i", 0.2149, 0, 0.6999], ["Sc", "8j", 0.2438, 0.3244, 0.7038], ["Te", "2a", 0, 0, 0], ["Te", "4g", 0, 0.3379, 0], ["Se", "2d", 0, 0.5, 0.5], ["S", "4h", 0, 0.1674, 0.5]], "relaxed_in": "r²SCAN", "starting_structure": "a calculated one from the Alexandria database"}, "ground_state": {"method": "r²SCAN", "program": "our DFT code", "energy_above_hull_meV_per_atom": 51, "magnetic_order": "none"}, "run_times": {"this_property": ["Our DFT code, r²SCAN single point with Bader charges (12 atoms, 360 k-points): 18 s on 16 vCPUs (AMD EPYC)."]}}